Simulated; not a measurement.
{"formula": "Cu2GeS3", "space_group": "Cc", "property": "spin–orbit splittings at the band edges", "method": {"name": "r²SCAN with spin–orbit coupling", "program": "dft", "known_error": "In our tests on 11 semiconductors with no atom heavier than tellurium, r²SCAN's split-off energies were typically 5% under the measured ones (in Carrier and Wei, arXiv:cond-mat/0403409), while its gaps are usually too narrow, and its spin splittings have had only one test against measurement (Sakano et al., arXiv:1205.3005)."}, "notes": ["The bands, and so the gap, were made self-consistent with spin–orbit coupling, with no atom moved.", "Coordinates of k are in the reciprocal axes of the conventional cell.", "The remaining notes are on the crystal's structure and ground state.", "r²SCAN puts Cu's and Ag's filled d levels too high, so such a compound's gap is typically 0.6 to 1.1 eV too narrow, and can close."], "caution": "Some of these results are doubtful; see the notes after them.", "structure": {"cell": {"a": 6.423, "b": 11.212, "c": 6.443, "beta": 109.04}, "sites": [["Cu", "4a", 0, 0.0847, 0], ["Cu", "4a", 0.0039, 0.2523, 0.4994], ["Ge", "4a", 0.0199, 0.4125, 0.0187], ["S", "4a", 0.3793, 0.0823, 0.1329], ["S", "4a", 0.3806, 0.2471, 0.626], ["S", "4a", 0.3839, 0.4155, 0.1242]], "relaxed_in": "r²SCAN", "starting_structure": "a calculated one from the Materials Project"}, "values": {"r²SCAN_gap_without_the_coupling_eV": 0.43, "r²SCAN_gap_with_the_coupling_eV": 0.42, "valence_top_at": "near k = (0.02, 0, 0)", "conduction_bottom_at": "Γ", "valence_spin_splitting_meV": 5, "valence_spin_splitting_coefficient_α_eV_Å": 0.14, "conduction_spin_splitting_meV": 1, "conduction_spin_splitting_coefficient_α_eV_Å": 0.11}, "measured": ["The measured band gap is 1.59 eV, at an unstated temperature, by exciton photoluminescence, on bulk crystals, taken here to be of the form with space group Cc (Aihara et al., Physica Status Solidi (b), 2017).", "A measured gap includes the effects of vibrations and of spin–orbit coupling, which usually narrow it, and an optical one is lower again by the exciton's binding. Where the gap is indirect, a value that isn't said to be direct or indirect may be the lowest direct gap.", "Measured: band gap 1.59 eV (exciton photoluminescence).", "Measured: band gap 1.65 eV (powder, 295 K, quantum-efficiency edge)."], "ground_state": {"method": "r²SCAN", "program": "dft", "energy_above_hull_meV_per_atom": 9, "magnetic_order": "none"}, "notes_on_the_results": {"notes": ["r²SCAN's gap with the coupling, 0.42 eV, is well under HSE06's with spin–orbit coupling, 1.19, which can make the spin splittings many times too large.", "Without the coupling, the valence edge at Γ has three levels within 116 meV. With it, the second pair of levels there lies 85 meV lower than the first, and the third 129 meV lower. The closest fit to one threefold level has a split-off energy of 49 meV. That doesn't count as a value, since unrelated levels can fit so small an energy by chance.", "Without the coupling, the conduction edge isn't a threefold level that lies clear of the other bands, so it gets no split-off energy.", "Spins at the valence edge: the band's two branches lie 4.5 meV apart. The edge lies 0.024 Å⁻¹ from Γ, where time reversal makes them meet, and 1.5 meV higher than the band there. Near Γ they part by 2αk, with a linear coefficient α of 0.14 eV Å roughly across [1 0 2] and next to nothing along it. The spins circle round the point at right angles to k, in Rashba's pattern. Their component along any one axis makes up at most 53% of their squared length, with each direction of k weighted by its splitting squared.", "Spins at the conduction edge: the band's two branches lie within 1 meV of each other. Near Γ they part by 2αk, with a linear coefficient α of 0.11 eV Å along [0 1 0], 0.06 roughly along [1 0 3], and next to nothing at right angles to both. The spins mix Rashba's pattern with Dresselhaus's. Their component along any one axis makes up at most 80% of their squared length, with each direction of k weighted by its splitting squared."]}, "run_times": {"this_property": ["r²SCAN+SOC single point with band energies (12 atoms, 80 k-points, with a search for the band edges): 6.3 min on 16 vCPUs (AMD EPYC)."]}}